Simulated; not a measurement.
{"formula": "RuAsP", "space_group": "Pmn2_1", "property": "point defect", "of": {"defect": "Se on P's site"}, "method": {"name": "r²SCAN supercell at one k-point, searched from several starting structures in PBEsol, corrected for its size, and set against HSE06's band edges", "program": "VASP 6.6.1, with our DFT code for the band edges and the permittivity, and pydefect 0.10.1 for the correction"}, "notes": ["Charges from +1 to −1 were calculated, in a supercell of 48 atoms whose images lie 10.0 Å apart. There, at one mean-value k-point, away from Γ, VASP relaxed eleven defect structures with PBEsol, and then, with r²SCAN, the best at each charge that the defect held. A relaxation stops, often at its first step in the second functional, once it is predicted to gain under 4 meV more in the first or 8 meV in the second, and that gain is counted. One that runs out of steps may have up to 50 meV left. The size correction (after Kumagai and Oba) uses a static permittivity of 28 to 34 by axis.", "Only the nearest neighbours are listed, so longer bonds may be left out."], "caution": "Some of these results are doubtful; see the notes after them.", "values": {"host_band_gap_eV": 1.0, "stable_charges": [1, 0], "further_charges_may_be_stable": true, "transition_levels": [{"charges": "+1/0", "above_valence_band_eV": null, "below_conduction_band_eV": null}], "formation_energy_with_fermi_level_at_valence_band_top_eV": {"+1": -0.26, "0": null}, "formation_energy_with_fermi_level_in_mid_gap_eV": 0.24, "growth_for_these_energies": {"favours_the_defect": "most", "chemical_potentials_from_elements_at_0_K_eV": {"Se": -0.38, "P": -0.36}, "in_equilibrium_with": ["the phases into which the crystal would decompose, in its place", "solid RuP₂ from the Materials Project", "solid RuPSe from our own calculations"]}}, "structure": {"cell": {"a": 2.946, "b": 6.063, "c": 5.273}, "sites": [["Ru", "2a", 0, 0.236, 0], ["As", "2a", 0, 0.6229, 0.1542], ["P", "2a", 0, 0.8838, 0.8204]], "relaxed_in": "r²SCAN", "starting_structure": "a calculated one from the Open Quantum Materials Database"}, "ground_state": {"method": "r²SCAN", "program": "our DFT code", "energy_above_hull_meV_per_atom": 6, "magnetic_order": "none"}, "notes_on_the_results": {"notes": ["Aligned by the mean electrostatic potential, HSE06's valence-band top lies 0.41 eV below r²SCAN's, and its conduction-band bottom 0.10 eV above r²SCAN's, whose gap is 0.49 eV with the supercell's settings. Unless it is said below, a deep level stays put while those edges move, so its depth changes by that edge's shift.", "The level (+1/0) isn't settled: at a charge of 0, not every starting structure settled in the search for a distortion that traps its electron. It isn't known whether the defect can turn negative.", "At a charge of +1, it has 3 Ru at 2.42 Å and 1 As at 2.46 Å, where P had 3 Ru at 2.35 Å and 1 As at 2.37 Å.", "These energies put the crystal 6 meV per atom above its competing phases of other formulas, which is within the functional's error, so it is taken as level with them, which narrows the chemical potentials' range or fixes them.", "At a charge of −1 the extra electrons spread widely from each of the search's usual starting structures that settled in PBEsol, whose conduction band lies too low. A DX centre isn't ruled out.", "These further numbers aren't settled. A state at a charge of 0 isn't counted, since a carrier might trap itself more deeply. If it is counted, then by r²SCAN's own states, at +1, 0 and −1, (+1/0) lies 0.26 eV inside the conduction band. A carrier in a wide orbital is counted from its band edge there, and moves with it from r²SCAN to HSE06. The energy of so spread an electron depends on the cell. At its one k-point, the perfect crystal's lowest empty level lies 0.63 eV above the conduction-band bottom.", "These numbers aren't settled, and are only for information. With the Fermi level at the valence-band top, the formation energy came out at 0.72 eV or less at a charge of 0. A bound isn't a run's energy, but that of the next charge with a weakly bound carrier added.", "With the Fermi level at the valence-band top, the formation energy is 2.28 eV at a charge of −1. By these runs that charge is never stable, and in a larger cell the defect may not keep it.", "With the Fermi level less than 0.26 eV above the valence-band top its energy is below zero, so it would form until it had pushed the Fermi level back.", "The remaining notes are on the crystal's structure and ground state.", "In r²SCAN, a gap as narrow as this crystal's is often half the real one, or less."], "on_the_method": {"known_error": "Twenty donors' levels were 0.15 eV from measured ones on average, but the seven deeper than 0.1 eV were 0.4 off and the worst 1.4; formation energies were 0.5 eV off for Schottky and Frenkel pairs, nearly all in halides, and a like calculation of neutral oxygen vacancies was 0.8 eV off."}}, "run_times": {"this_property": ["Our DFT code, r²SCAN single point (6 atoms, 108 k-points): 7 s on 4 vCPUs (Intel Xeon).", "Our DFT code, HSE06 single point with band energies (6 atoms, 225 k-points, bands at 7 k-points): 1.9 min on 16 vCPUs (Intel Xeon).", "Our DFT code, r²SCAN single point with band energies (6 atoms, 250 k-points, bands at 4 k-points): 13 s on 4 vCPUs (Intel Xeon).", "Our DFT code, r²SCAN DFPT Γ-point phonons, permittivity and Born charges with their ground state (6 atoms, 240 k-points, further k-points of its own for the field's response): 24 s on 16 vCPUs (AMD EPYC).", "pydefect, finite-size charge corrections, 10 runs: 2 to 3 s each on 4 vCPUs (AMD EPYC), summing to 24 s.", "Its runs, timed or not, include those on the perfect crystal, and any on an element, but not those behind its hull of competing phases."]}}